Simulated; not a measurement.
{"material": "Ni₃Sn₄ on β-Ga₂O₃(001)", "family": "contacts to zinc oxide and gallium oxide", "design": {"semiconductor": "beta-Ga2O3", "face": "(001)", "contact": "Ni3Sn4"}, "name": "Ni₃Sn₄ on β-Ga₂O₃(001)", "semiconductor": "beta-Ga2O3", "semiconductor_face": "(001)", "contact": "Ni3Sn4", "contact_structure": "relaxed from COD 2106093", "contact_space_group": "C2/m", "spin": "none, so any magnetic order is left out", "terminating_element": null, "segregated_element": null, "method": "Periodic cells of alternating semiconductor and contact, each with two interfaces and its own orientation of the contact, which takes the strain. The learned potential PET-MAD chose each cell's endings and arrangement. The DFT code then relaxed all but the semiconductor's middle in r²SCAN (PAW, 480 eV). A barrier joins r²SCAN's Fermi level to the bulk's HSE06 band edges through the electrostatic potential in that middle. It and the interface energy are means of the cell's two interfaces. The interface energy is against the bulk semiconductor and the strained contact, whose strain energy is the learned potential's, at the chemical potentials given, which are in the middle of any range that is left free, and against the pure element for any added atoms. That with no reservoir has each cell at the potentials that favour it least, of those that the two crystals allow. A relaxation has settled once its forces are under 0.12 eV/Å and the next step promises under 0.03 eV, or once they are under 0.35 eV/Å and two steps have gained under 0.03 eV.", "check_against_measurements": {"summary": "This method failed its comparison with measurements on such contacts. Against published electron barriers of 28 contacts on ZnO and β-Ga₂O₃, it was 0.57 eV off (root mean square), and 0.28 eV too low on average. The difference between two contacts was 0.75 eV off, which is worse than the 0.25 eV of predicting none, as it makes barriers vary with the metal far more than measured ones do. Compounds and interface energies are unchecked. That comparison came before the search was made to favour stoichiometric faces, and a rerun of most of its cases was still worse than predicting none. The calculated gaps of ZnO and β-Ga₂O₃ are only 2.50 and 4.19 eV, against a measured 3.35 (as quoted in Allen's thesis, University of Canterbury, 2008) and 4.88 (as quoted by Mock et al., Physical Review B 96, 245205, 2017), so hole barriers are probably too low. So these values are this method's, and aren't known to be a real contact's.", "properties": {}}, "notes": ["every interface is clean and at 0 K; the search lets the outer 3 to 4 Å of each crystal mix, which for a reactive metal can take up most or all of the contact, as that may be only 11 Å thick", "the search is short and can miss the lowest arrangement, and the barriers have no image lowering or band bending", "the k-mesh is shifted to leave out the zone's centre, so states at a band's very edge aren't sampled; a negative barrier means that the Fermi level lies in the band, and its size is rough", "in choosing the cells, any more or less O than a stoichiometric face has was priced at whichever end of the semiconductor's range of chemical potentials favours it least"], "caution": "Some of these results are doubtful; see the notes after them.", "electron_barrier_eV": 1.28, "hole_barrier_eV": 2.9, "hse06_band_gap_eV": 4.19, "interface_energy_J_per_m2": 1.41, "interface_energy_with_no_reservoir_J_per_m2": 1.42, "values_are": "means over the cells", "cells_without_a_result": 0, "barrier_standard_error_eV": 0.16, "barrier_standard_error_is": "from the 0.27 eV by which such a contact's cells usually scatter", "chemical_potentials_against_the_elements_eV": {"Ga": -2.61, "O": -1.74, "Ni": -0.29, "Sn": -0.21}, "cells": [{"contact_face": "(001)", "contact_strains_percent": [2.9, -2.3], "area_angstrom2": 74.5, "formula": "Ga64Ni27O96Sn36", "electron_barrier_eV": 1.3, "hole_barrier_eV": 2.89, "interface_energy_J_per_m2": 1.35, "k_mesh": [4, 2, 1], "largest_force_eV_per_angstrom": 0.081, "relaxation_settled": true, "thickest_mixed_layer_angstrom": 0.0, "contact_atoms": 63, "contact_atoms_over_3.6_angstrom_from_the_semiconductors": 45, "structure_from_the_learned_potential": {"lattice_angstrom": [[-1.519, 6.128, 0.0], [-12.153, 0.0, 0.0], [4.898, -1.939, 38.101]], "species": ["Sn", "Sn", "Sn", "Sn", "Sn", "Sn", "Ni", "Ni", "Ni", "Sn", "Sn", "Sn", "Sn", "Ni", "Sn", "Ni", "Sn", "Ni", "O", "O", "O", "O", "Ga", "Ga", "Ga", "Ga", "O", "O", "O", "O", "Ga", "Ga", "Ga", "Ga", "O", "O", "O", "O", "O", "O", "O", "O", "Ga", "Ga", "Ga", "Ga", "O", "O", "O", "O", "Ga", "Ga", "Ga", "Ga", "O", "O", "O", "O", "O", "O", "O", "O", "Ga", "Ga", "Ga", "Ga", "O", "O", "O", "O", "Ga", "Ga", "Ga", "Ga", "O", "O", "O", "O", "O", "O", "O", "O", "Ga", "Ga", "Ga", "Ga", "O", "O", "O", "O", "Ga", "Ga", "Ga", "Ga", "O", "O", "O", "O", "O", "O", "O", "O", "Ga", "Ga", "Ga", "Ga", "O", "O", "O", "O", "Ga", "Ga", "Ga", "Ga", "O", "O", "O", "O", "O", "O", "O", "O", "Ga", "Ga", "Ga", "Ga", "O", "O", "O", "O", "Ga", "Ga", "Ga", "Ga", "O", "O", "O", "O", "O", "O", "O", "O", "Ga", "Ga", "Ga", "Ga", "O", "O", "O", "O", "Ga", "Ga", "Ga", "Ga", "O", "O", "O", "O", "O", "O", "O", "O", "Ga", "Ga", "Ga", "Ga", "O", "O", "O", "O", "Ga", "Ga", "Ga", "Ga", "O", "O", "O", "O", "Ni", "Sn", "Ni", "Sn", "Ni", "Sn", "Sn", "Sn", "Sn", "Ni", "Ni", "Ni", "Sn", "Sn", "Sn", "Sn", "Sn", "Sn", "Ni", "Ni", "Ni", "Ni", "Ni", "Ni", "Sn", "Sn", "Sn", "Sn", "Sn", "Sn", "Ni", "Ni", "Ni", "Sn", "Sn", "Sn", "Sn", "Sn", "Sn", "Ni", "Ni", "Ni", "Ni", "Ni", "Ni"], "cartesian_positions_angstrom": [[-7.808, 2.094, -15.618], [-11.34, 0.117, -15.604], [-4.21, 4.163, -15.576], [-0.913, 2.864, -15.083], [-4.312, 0.717, -14.953], [-9.465, 4.804, -14.863], [-5.698, 2.656, -14.063], [-9.278, 0.684, -14.026], [-2.234, 4.959, -14.014], [-10.675, 2.552, -13.057], [-7.003, 4.524, -12.934], [-1.84, 0.703, -12.638], [-7.199, 1.06, -12.623], [-1.143, 3.166, -12.609], [-3.709, 3.417, -12.552], [-4.584, 0.826, -12.472], [-12.137, 5.373, -12.438], [-9.574, 4.638, -12.024], [-7.618, 0.124, -10.762], [-4.557, 0.212, -10.692], [-1.542, 0.148, -10.66], [-10.66, 0.156, -10.638], [-7.662, 3.474, -10.256], [-1.471, 3.321, -10.226], [-10.567, 3.386, -10.173], [-4.539, 3.348, -10.078], [-6.145, 2.409, -10.013], [-9.067, 2.33, -9.874], [-12.069, 2.377, -9.795], [-3.004, 2.371, -9.692], [-3.047, 0.462, -9.488], [-6.062, 0.491, -9.495], [-12.173, 0.456, -9.482], [-9.13, 0.462, -9.471], [-1.518, 4.67, -8.87], [-7.607, 4.72, -8.869], [-10.614, 4.704, -8.83], [-4.588, 4.703, -8.811], [-7.579, 0.634, -8.14], [-4.582, 0.634, -8.1], [-1.509, 0.603, -8.086], [-10.625, 0.608, -8.092], [-12.159, 4.838, -7.419], [-3.03, 4.844, -7.407], [-9.119, 4.85, -7.416], [-6.079, 4.858, -7.409], [-6.077, 2.938, -7.155], [-9.12, 2.938, -7.126], [-12.154, 2.94, -7.086], [-3.042, 2.95, -7.049], [-7.598, 1.96, -6.808], [-1.521, 1.949, -6.789], [-10.637, 1.947, -6.79], [-4.561, 1.959, -6.779], [-1.514, 5.212, -6.267], [-10.629, 5.215, -6.268], [-7.6, 5.202, -6.273], [-4.563, 5.217, -6.263], [-10.631, 1.478, -5.026], [-7.593, 1.487, -5.041], [-4.565, 1.472, -5.024], [-1.52, 1.47, -5.024], [-1.519, 4.751, -4.484], [-10.634, 4.751, -4.484], [-7.596, 4.751, -4.484], [-4.557, 4.751, -4.484], [-12.153, 3.757, -4.196], [-9.115, 3.757, -4.196], [-6.076, 3.757, -4.196], [-3.038, 3.757, -4.196], [-12.153, 1.848, -3.866], [-9.115, 1.848, -3.866], [-6.076, 1.848, -3.866], [-3.038, 1.848, -3.866], [-1.519, 6.085, -3.178], [-10.634, 6.085, -3.178], [-7.596, 6.085, -3.178], [-4.557, 6.085, -3.178], [-10.634, 2.013, -2.462], [-7.596, 2.013, -2.462], [-4.557, 2.013, -2.462], [-1.519, 2.013, -2.462], [-10.634, 0.123, -1.775], [-7.596, 0.123, -1.775], [-4.557, 0.123, -1.775], [-1.519, 0.123, -1.775], [-12.153, 4.341, -1.445], [-9.115, 4.341, -1.445], [-6.076, 4.341, -1.445], [-3.038, 4.341, -1.445], [-10.634, 3.348, -1.156], [-7.596, 3.348, -1.156], [-4.557, 3.348, -1.156], [-1.519, 3.348, -1.156], [-12.153, 0.476, -0.616], [-9.115, 0.476, -0.616], [-6.076, 0.476, -0.616], [-3.038, 0.476, -0.616], [-10.634, 2.88, 0.616], [-7.596, 2.88, 0.616], [-4.557, 2.88, 0.616], [-1.519, 2.88, 0.616], [-12.153, 0.008, 1.156], [-9.115, 0.008, 1.156], [-6.076, 0.008, 1.156], [-3.038, 0.008, 1.156], [-12.153, 5.143, 1.445], [-9.115, 5.143, 1.445], [-6.076, 5.143, 1.445], [-3.038, 5.143, 1.445], [-12.153, 3.233, 1.775], [-9.115, 3.233, 1.775], [-6.076, 3.233, 1.775], [-3.038, 3.233, 1.775], [-12.153, 1.343, 2.462], [-9.115, 1.343, 2.462], [-6.076, 1.343, 2.462], [-3.038, 1.343, 2.462], [-10.634, 3.399, 3.178], [-7.596, 3.399, 3.178], [-4.557, 3.399, 3.178], [-1.519, 3.399, 3.178], [-10.634, 1.509, 3.866], [-7.596, 1.509, 3.866], [-4.557, 1.509, 3.866], [-1.519, 1.509, 3.866], [-12.153, 5.727, 4.196], [-9.115, 5.727, 4.196], [-6.076, 5.727, 4.196], [-3.038, 5.727, 4.196], [-10.634, 4.734, 4.484], [-7.596, 4.734, 4.484], [-4.557, 4.734, 4.484], [-1.519, 4.734, 4.484], [-12.152, 1.887, 5.024], [-9.108, 1.886, 5.024], [-6.079, 1.871, 5.041], [-3.041, 1.879, 5.026], [-10.629, 4.268, 6.264], [-7.592, 4.283, 6.274], [-4.562, 4.271, 6.268], [-1.525, 4.273, 6.267], [-9.111, 1.398, 6.779], [-3.034, 1.408, 6.79], [-12.151, 1.408, 6.789], [-6.073, 1.396, 6.808], [-10.63, 0.406, 7.049], [-1.517, 0.415, 7.083], [-4.551, 0.419, 7.126], [-7.595, 0.418, 7.153], [-9.113, 4.627, 7.409], [-6.073, 4.635, 7.416], [-12.163, 4.641, 7.407], [-3.033, 4.646, 7.42], [-12.163, 2.754, 8.087], [-3.049, 2.748, 8.09], [-9.092, 2.724, 8.099], [-6.093, 2.724, 8.139], [-10.606, 4.782, 8.812], [-4.579, 4.78, 8.829], [-7.586, 4.764, 8.872], [-1.52, 4.816, 8.869], [-4.544, 2.893, 9.471], [-1.502, 2.899, 9.479], [-10.627, 2.894, 9.488], [-7.612, 2.866, 9.493], [-10.67, 0.985, 9.69], [-1.603, 0.979, 9.792], [-4.602, 1.024, 9.878], [-7.526, 0.949, 10.008], [-10.652, 6.14, 10.074], [-4.622, 6.096, 10.174], [-0.048, 0.036, 10.222], [-7.53, 6.013, 10.256], [-3.013, 3.198, 10.636], [-12.133, 3.211, 10.66], [-9.116, 3.142, 10.692], [-6.053, 3.233, 10.763], [-5.612, 4.838, 12.026], [-3.05, 4.11, 12.437], [-9.079, 2.512, 12.466], [-11.484, 6.059, 12.55], [-0.374, 0.187, 12.602], [-6.47, 2.289, 12.619], [-11.839, 2.652, 12.635], [-8.194, 4.951, 12.92], [-2.997, 0.802, 13.056], [-12.959, 4.518, 14.012], [-4.392, 2.671, 14.021], [-7.976, 0.692, 14.055], [-5.73, 4.678, 14.858], [-9.36, 2.631, 14.948], [-0.61, 0.485, 15.079], [-10.981, 5.313, 15.575], [-2.334, 3.234, 15.603], [-5.867, 1.258, 15.612], [-8.286, 4.958, 15.656], [-3.232, 0.792, 15.755], [-11.865, 2.86, 15.822], [-6.33, 5.608, 17.361], [-1.274, 1.495, 17.411], [-9.852, 3.583, 17.332], [-7.208, 3.159, 17.447], [-3.646, 5.155, 17.494], [-10.738, 1.094, 17.491], [-8.908, 5.922, 18.066], [-3.842, 1.822, 18.117], [-12.476, 3.86, 18.143], [-8.686, 1.732, 19.018], [-5.148, 3.771, 19.048], [-1.607, 5.81, 19.076], [-6.456, 5.719, 19.98], [-1.388, 1.619, 20.029], [-9.974, 3.681, 19.952], [-6.649, 2.386, 20.604], [-3.085, 4.382, 20.649], [-10.19, 0.318, 20.605], [-9.02, 6.046, 20.684], [-3.964, 1.932, 20.734], [-12.592, 3.956, 20.762], [-5.543, 0.62, 22.342], [-2.008, 2.581, 22.435], [-10.58, 4.677, 22.271]]}, "structure_relaxed_in_r2scan": {"lattice_angstrom": [[-1.519, 6.128, 0.0], [-12.153, 0.0, 0.0], [4.811, -1.877, 38.118]], "species": ["Sn", "Sn", "Sn", "Sn", "Sn", "Sn", "Ni", "Ni", "Ni", "Sn", "Sn", "Sn", "Sn", "Ni", "Sn", "Ni", "Sn", "Ni", "O", "O", "O", "O", "Ga", "Ga", "Ga", "Ga", "O", "O", "O", "O", "Ga", "Ga", "Ga", "Ga", "O", "O", "O", "O", "O", "O", "O", "O", "Ga", "Ga", "Ga", "Ga", "O", "O", "O", "O", "Ga", "Ga", "Ga", "Ga", "O", "O", "O", "O", "O", "O", "O", "O", "Ga", "Ga", "Ga", "Ga", "O", "O", "O", "O", "Ga", "Ga", "Ga", "Ga", "O", "O", "O", "O", "O", "O", "O", "O", "Ga", "Ga", "Ga", "Ga", "O", "O", "O", "O", "Ga", "Ga", "Ga", "Ga", "O", "O", "O", "O", "O", "O", "O", "O", "Ga", "Ga", "Ga", "Ga", "O", "O", "O", "O", "Ga", "Ga", "Ga", "Ga", "O", "O", "O", "O", "O", "O", "O", "O", "Ga", "Ga", "Ga", "Ga", "O", "O", "O", "O", "Ga", "Ga", "Ga", "Ga", "O", "O", "O", "O", "O", "O", "O", "O", "Ga", "Ga", "Ga", "Ga", "O", "O", "O", "O", "Ga", "Ga", "Ga", "Ga", "O", "O", "O", "O", "O", "O", "O", "O", "Ga", "Ga", "Ga", "Ga", "O", "O", "O", "O", "Ga", "Ga", "Ga", "Ga", "O", "O", "O", "O", "Ni", "Sn", "Ni", "Sn", "Ni", "Sn", "Sn", "Sn", "Sn", "Ni", "Ni", "Ni", "Sn", "Sn", "Sn", "Sn", "Sn", "Sn", "Ni", "Ni", "Ni", "Ni", "Ni", "Ni", "Sn", "Sn", "Sn", "Sn", "Sn", "Sn", "Ni", "Ni", "Ni", "Sn", "Sn", "Sn", "Sn", "Sn", "Sn", "Ni", "Ni", "Ni", "Ni", "Ni", "Ni"], "cartesian_positions_angstrom": [[-7.782, 2.06, -15.644], [-11.318, 0.067, -15.612], [-4.193, 4.128, -15.577], [-0.873, 2.821, -15.062], [-4.286, 0.673, -14.964], [-9.449, 4.776, -14.874], [-5.679, 2.622, -14.092], [-9.267, 0.662, -14.046], [-2.221, 4.945, -14.012], [-10.635, 2.554, -13.08], [-7.001, 4.488, -12.939], [-1.857, 0.682, -12.651], [-7.184, 1.056, -12.632], [-1.15, 3.155, -12.612], [-3.725, 3.429, -12.556], [-4.585, 0.799, -12.491], [-12.136, 5.372, -12.45], [-9.538, 4.652, -12.01], [-7.627, 0.122, -10.755], [-4.569, 0.247, -10.675], [-1.545, 0.153, -10.65], [-10.661, 0.143, -10.63], [-7.66, 3.491, -10.261], [-1.49, 3.325, -10.222], [-10.574, 3.392, -10.178], [-4.542, 3.369, -10.094], [-6.151, 2.422, -9.96], [-9.069, 2.341, -9.872], [-12.078, 2.381, -9.801], [-3.014, 2.378, -9.661], [-3.053, 0.472, -9.491], [-6.07, 0.503, -9.494], [-12.178, 0.462, -9.487], [-9.132, 0.471, -9.48], [-1.522, 4.676, -8.841], [-7.613, 4.731, -8.851], [-10.618, 4.708, -8.815], [-4.589, 4.712, -8.792], [-7.587, 0.643, -8.13], [-4.588, 0.643, -8.083], [-1.506, 0.615, -8.074], [-10.625, 0.623, -8.089], [-12.162, 4.852, -7.43], [-3.03, 4.859, -7.414], [-9.121, 4.864, -7.424], [-6.08, 4.874, -7.412], [-6.079, 2.957, -7.12], [-9.121, 2.952, -7.106], [-12.155, 2.954, -7.07], [-3.042, 2.969, -7.019], [-7.599, 1.973, -6.811], [-1.523, 1.963, -6.791], [-10.638, 1.961, -6.794], [-4.561, 1.975, -6.782], [-1.512, 5.218, -6.256], [-10.632, 5.216, -6.26], [-7.604, 5.206, -6.263], [-4.563, 5.225, -6.251], [-10.631, 1.496, -5.02], [-7.594, 1.503, -5.034], [-4.564, 1.49, -5.016], [-1.518, 1.49, -5.016], [-1.519, 4.751, -4.484], [-10.634, 4.751, -4.484], [-7.596, 4.751, -4.484], [-4.557, 4.751, -4.484], [-12.153, 3.757, -4.196], [-9.115, 3.757, -4.196], [-6.076, 3.757, -4.196], [-3.038, 3.757, -4.196], [-12.153, 1.848, -3.866], [-9.115, 1.848, -3.866], [-6.076, 1.848, -3.866], [-3.038, 1.848, -3.866], [-1.519, 6.085, -3.178], [-10.634, 6.085, -3.178], [-7.596, 6.085, -3.178], [-4.557, 6.085, -3.178], [-10.634, 2.013, -2.462], [-7.596, 2.013, -2.462], [-4.557, 2.013, -2.462], [-1.519, 2.013, -2.462], [-10.634, 0.123, -1.775], [-7.596, 0.123, -1.775], [-4.557, 0.123, -1.775], [-1.519, 0.123, -1.775], [-12.153, 4.341, -1.445], [-9.115, 4.341, -1.445], [-6.076, 4.341, -1.445], [-3.038, 4.341, -1.445], [-10.634, 3.348, -1.156], [-7.596, 3.348, -1.156], [-4.557, 3.348, -1.156], [-1.519, 3.348, -1.156], [-12.153, 0.476, -0.616], [-9.115, 0.476, -0.616], [-6.076, 0.476, -0.616], [-3.038, 0.476, -0.616], [-10.634, 2.88, 0.616], [-7.596, 2.88, 0.616], [-4.557, 2.88, 0.616], [-1.519, 2.88, 0.616], [-12.153, 0.008, 1.156], [-9.115, 0.008, 1.156], [-6.076, 0.008, 1.156], [-3.038, 0.008, 1.156], [-12.153, 5.143, 1.445], [-9.115, 5.143, 1.445], [-6.076, 5.143, 1.445], [-3.038, 5.143, 1.445], [-12.153, 3.233, 1.775], [-9.115, 3.233, 1.775], [-6.076, 3.233, 1.775], [-3.038, 3.233, 1.775], [-12.153, 1.343, 2.462], [-9.115, 1.343, 2.462], [-6.076, 1.343, 2.462], [-3.038, 1.343, 2.462], [-10.634, 3.399, 3.178], [-7.596, 3.399, 3.178], [-4.557, 3.399, 3.178], [-1.519, 3.399, 3.178], [-10.634, 1.509, 3.866], [-7.596, 1.509, 3.866], [-4.557, 1.509, 3.866], [-1.519, 1.509, 3.866], [-12.153, 5.727, 4.196], [-9.115, 5.727, 4.196], [-6.076, 5.727, 4.196], [-3.038, 5.727, 4.196], [-10.634, 4.734, 4.484], [-7.596, 4.734, 4.484], [-4.557, 4.734, 4.484], [-1.519, 4.734, 4.484], [-12.153, 1.866, 5.017], [-9.107, 1.865, 5.016], [-6.077, 1.852, 5.034], [-3.04, 1.859, 5.02], [-10.628, 4.257, 6.251], [-7.586, 4.276, 6.263], [-4.558, 4.265, 6.259], [-1.525, 4.263, 6.255], [-9.11, 1.378, 6.781], [-3.032, 1.392, 6.793], [-12.147, 1.389, 6.791], [-6.071, 1.38, 6.811], [-10.628, 0.384, 7.018], [-1.515, 0.398, 7.069], [-4.549, 0.401, 7.106], [-7.591, 0.396, 7.12], [-9.11, 4.606, 7.412], [-6.068, 4.616, 7.424], [-12.16, 4.622, 7.414], [-3.028, 4.628, 7.429], [-12.163, 2.737, 8.073], [-3.044, 2.729, 8.088], [-9.08, 2.71, 8.083], [-6.081, 2.71, 8.13], [-10.598, 4.767, 8.791], [-4.57, 4.772, 8.814], [-7.574, 4.748, 8.851], [-1.512, 4.803, 8.841], [-4.534, 2.88, 9.479], [-1.488, 2.888, 9.486], [-10.613, 2.879, 9.491], [-7.596, 2.849, 9.494], [-10.652, 0.973, 9.661], [-1.589, 0.97, 9.801], [-4.597, 1.009, 9.874], [-7.516, 0.93, 9.958], [-10.644, 6.111, 10.092], [-4.611, 6.086, 10.178], [-0.024, 0.026, 10.223], [-7.527, 5.989, 10.26], [-3.004, 3.208, 10.628], [-12.12, 3.196, 10.65], [-9.097, 3.103, 10.676], [-6.036, 3.228, 10.754], [-5.638, 4.821, 12.012], [-3.038, 4.099, 12.451], [-9.073, 2.542, 12.489], [-11.451, 6.038, 12.557], [-0.352, 0.186, 12.613], [-6.472, 2.289, 12.632], [-11.802, 2.659, 12.649], [-8.172, 4.982, 12.937], [-3.016, 0.787, 13.078], [-12.95, 4.523, 14.014], [-4.385, 2.676, 14.046], [-7.975, 0.717, 14.09], [-5.72, 4.69, 14.873], [-9.367, 2.665, 14.963], [-0.624, 0.516, 15.063], [-10.975, 5.336, 15.577], [-2.331, 3.269, 15.612], [-5.868, 1.275, 15.642], [-8.309, 4.992, 15.663], [-3.235, 0.834, 15.756], [-11.889, 2.908, 15.808], [-6.315, 5.6, 17.368], [-1.272, 1.487, 17.419], [-9.85, 3.583, 17.355], [-7.228, 3.171, 17.44], [-3.668, 5.162, 17.486], [-10.761, 1.103, 17.469], [-8.939, 5.937, 18.077], [-3.861, 1.842, 18.119], [-12.487, 3.882, 18.139], [-8.733, 1.745, 19.023], [-5.177, 3.792, 19.059], [-1.621, 5.839, 19.095], [-6.494, 5.742, 19.999], [-1.415, 1.647, 20.041], [-10.019, 3.702, 19.98], [-6.687, 2.423, 20.632], [-3.127, 4.413, 20.677], [-10.227, 0.354, 20.65], [-9.083, 6.097, 20.7], [-4.04, 1.984, 20.748], [-12.657, 4.002, 20.763], [-5.603, 0.626, 22.362], [-2.048, 2.595, 22.454], [-10.622, 4.68, 22.311]]}}, {"contact_face": "(001)", "contact_strains_percent": [2.9, -2.3], "area_angstrom2": 74.5, "formula": "Ga64Ni26O96Sn36", "electron_barrier_eV": 1.3, "hole_barrier_eV": 2.88, "interface_energy_J_per_m2": 1.43, "k_mesh": [4, 2, 1], "largest_force_eV_per_angstrom": 0.102, "relaxation_settled": true, "thickest_mixed_layer_angstrom": 0.0, "contact_atoms": 62, "contact_atoms_over_3.6_angstrom_from_the_semiconductors": 44, "structure_from_the_learned_potential": {"lattice_angstrom": [[-1.519, 6.128, 0.0], [-12.153, 0.0, 0.0], [2.746, -2.024, 38.111]], "species": ["Sn", "Sn", "Sn", "Sn", "Sn", "Sn", "Ni", "Ni", "Ni", "Sn", "Sn", "Sn", "Sn", "Ni", "Sn", "Sn", "Ni", "O", "O", "O", "O", "Ga", "Ga", "Ga", "Ga", "O", "O", "O", "O", "Ga", "Ga", "Ga", "Ga", "O", "O", "O", "O", "O", "O", "O", "O", "Ga", "Ga", "Ga", "Ga", "O", "O", "O", "O", "Ga", "Ga", "Ga", "Ga", "O", "O", "O", "O", "O", "O", "O", "O", "Ga", "Ga", "Ga", "Ga", "O", "O", "O", "O", "Ga", "Ga", "Ga", "Ga", "O", "O", "O", "O", "O", "O", "O", "O", "Ga", "Ga", "Ga", "Ga", "O", "O", "O", "O", "Ga", "Ga", "Ga", "Ga", "O", "O", "O", "O", "O", "O", "O", "O", "Ga", "Ga", "Ga", "Ga", "O", "O", "O", "O", "Ga", "Ga", "Ga", "Ga", "O", "O", "O", "O", "O", "O", "O", "O", "Ga", "Ga", "Ga", "Ga", "O", "O", "O", "O", "Ga", "Ga", "Ga", "Ga", "O", "O", "O", "O", "O", "O", "O", "O", "Ga", "Ga", "Ga", "Ga", "O", "O", "O", "O", "Ga", "Ga", "Ga", "Ga", "O", "O", "O", "O", "O", "O", "O", "O", "Ga", "Ga", "Ga", "Ga", "O", "O", "O", "O", "Ga", "Ga", "Ga", "Ga", "O", "O", "O", "O", "Sn", "Ni", "Ni", "Sn", "Ni", "Sn", "Sn", "Sn", "Sn", "Ni", "Ni", "Ni", "Sn", "Sn", "Sn", "Sn", "Sn", "Sn", "Ni", "Ni", "Ni", "Ni", "Ni", "Ni", "Sn", "Sn", "Sn", "Sn", "Sn", "Sn", "Ni", "Ni", "Ni", "Sn", "Sn", "Sn", "Sn", "Sn", "Sn", "Ni", "Ni", "Ni", "Ni", "Ni", "Ni"], "cartesian_positions_angstrom": [[-7.381, 0.151, -15.643], [-3.847, 2.155, -15.611], [-12.518, 4.212, -15.523], [-7.25, 3.516, -15.123], [-10.782, 1.541, -14.921], [-3.789, 5.583, -14.81], [-10.91, 5.695, -14.087], [-5.882, 1.542, -14.06], [-2.419, 3.544, -13.972], [-1.077, 1.644, -13.027], [-9.76, 3.807, -12.854], [-4.64, 3.223, -12.711], [-6.473, 5.779, -12.673], [-7.233, 3.396, -12.632], [-7.959, 0.997, -12.566], [-12.711, 5.467, -12.431], [-2.851, 4.75, -11.831], [-4.571, 0.157, -10.711], [-7.629, 0.17, -10.716], [-1.515, 0.098, -10.664], [-10.669, 0.167, -10.65], [-7.556, 3.38, -10.28], [-1.588, 3.454, -10.181], [-10.616, 3.366, -10.208], [-4.486, 3.325, -10.036], [-12.2, 2.427, -10.04], [-9.101, 2.37, -9.858], [-2.981, 2.301, -9.776], [-6.046, 2.367, -9.787], [-3.038, 0.41, -9.527], [-6.082, 0.456, -9.499], [-12.186, 0.505, -9.471], [-9.126, 0.472, -9.476], [-7.608, 4.684, -8.897], [-10.642, 4.69, -8.878], [-4.559, 4.69, -8.795], [-1.515, 4.701, -8.787], [-4.558, 0.602, -8.114], [-10.642, 0.644, -8.115], [-7.601, 0.605, -8.113], [-1.502, 0.626, -8.092], [-9.113, 4.832, -7.44], [-12.159, 4.848, -7.425], [-6.083, 4.843, -7.409], [-3.03, 4.868, -7.376], [-12.154, 2.934, -7.155], [-9.111, 2.935, -7.115], [-3.051, 2.952, -7.084], [-6.073, 2.938, -7.09], [-7.593, 1.946, -6.8], [-4.558, 1.934, -6.791], [-1.526, 1.968, -6.794], [-10.636, 1.964, -6.787], [-1.505, 5.225, -6.252], [-10.636, 5.195, -6.283], [-7.604, 5.203, -6.278], [-4.562, 5.233, -6.257], [-10.634, 1.484, -5.029], [-7.598, 1.475, -5.032], [-4.559, 1.47, -5.025], [-1.517, 1.491, -5.031], [-1.519, 4.751, -4.484], [-10.634, 4.751, -4.484], [-7.596, 4.751, -4.484], [-4.557, 4.751, -4.484], [-12.153, 3.757, -4.196], [-9.115, 3.757, -4.196], [-6.076, 3.757, -4.196], [-3.038, 3.757, -4.196], [-12.153, 1.848, -3.866], [-9.115, 1.848, -3.866], [-6.076, 1.848, -3.866], [-3.038, 1.848, -3.866], [-1.519, 6.085, -3.178], [-10.634, 6.085, -3.178], [-7.596, 6.085, -3.178], [-4.557, 6.085, -3.178], [-10.634, 2.013, -2.462], [-7.596, 2.013, -2.462], [-4.557, 2.013, -2.462], [-1.519, 2.013, -2.462], [-10.634, 0.123, -1.775], [-7.596, 0.123, -1.775], [-4.557, 0.123, -1.775], [-1.519, 0.123, -1.775], [-12.153, 4.341, -1.445], [-9.115, 4.341, -1.445], [-6.076, 4.341, -1.445], [-3.038, 4.341, -1.445], [-10.634, 3.348, -1.156], [-7.596, 3.348, -1.156], [-4.557, 3.348, -1.156], [-1.519, 3.348, -1.156], [-12.153, 0.476, -0.616], [-9.115, 0.476, -0.616], [-6.076, 0.476, -0.616], [-3.038, 0.476, -0.616], [-10.634, 2.88, 0.616], [-7.596, 2.88, 0.616], [-4.557, 2.88, 0.616], [-1.519, 2.88, 0.616], [-12.153, 0.008, 1.156], [-9.115, 0.008, 1.156], [-6.076, 0.008, 1.156], [-3.038, 0.008, 1.156], [-12.153, 5.143, 1.445], [-9.115, 5.143, 1.445], [-6.076, 5.143, 1.445], [-3.038, 5.143, 1.445], [-12.153, 3.233, 1.775], [-9.115, 3.233, 1.775], [-6.076, 3.233, 1.775], [-3.038, 3.233, 1.775], [-12.153, 1.343, 2.462], [-9.115, 1.343, 2.462], [-6.076, 1.343, 2.462], [-3.038, 1.343, 2.462], [-10.634, 3.399, 3.178], [-7.596, 3.399, 3.178], [-4.557, 3.399, 3.178], [-1.519, 3.399, 3.178], [-10.634, 1.509, 3.866], [-7.596, 1.509, 3.866], [-4.557, 1.509, 3.866], [-1.519, 1.509, 3.866], [-12.153, 5.727, 4.196], [-9.115, 5.727, 4.196], [-6.076, 5.727, 4.196], [-3.038, 5.727, 4.196], [-10.634, 4.734, 4.484], [-7.596, 4.734, 4.484], [-4.557, 4.734, 4.484], [-1.519, 4.734, 4.484], [-12.152, 1.878, 5.032], [-9.114, 1.87, 5.033], [-6.079, 1.885, 5.022], [-3.035, 1.881, 5.032], [-10.637, 4.26, 6.259], [-7.593, 4.256, 6.259], [-4.557, 4.272, 6.273], [-1.522, 4.288, 6.28], [-6.074, 1.412, 6.782], [-12.15, 1.399, 6.794], [-9.107, 1.394, 6.796], [-3.038, 1.408, 6.8], [-4.559, 0.408, 7.063], [-1.518, 0.415, 7.109], [-10.63, 0.412, 7.114], [-7.586, 0.408, 7.12], [-9.113, 4.616, 7.386], [-12.153, 4.63, 7.41], [-6.073, 4.634, 7.412], [-3.046, 4.646, 7.428], [-3.027, 2.761, 8.098], [-9.112, 2.732, 8.108], [-6.1, 2.733, 8.107], [-12.16, 2.734, 8.114], [-10.645, 4.764, 8.809], [-7.594, 4.796, 8.809], [-4.553, 4.786, 8.88], [-1.496, 4.794, 8.903], [-1.507, 2.89, 9.482], [-4.54, 2.897, 9.49], [-10.597, 2.885, 9.499], [-7.598, 2.906, 9.521], [-4.551, 0.992, 9.719], [-1.572, 0.98, 9.816], [-10.646, 0.993, 9.84], [-7.692, 0.978, 9.889], [-6.104, 0.057, 10.016], [-10.7, 6.056, 10.146], [-0.036, 0.049, 10.169], [-4.605, 6.077, 10.275], [-6.062, 3.145, 10.673], [-9.075, 3.278, 10.679], [-3.008, 3.193, 10.7], [-12.109, 3.078, 10.748], [-11.433, 4.578, 12.335], [-8.884, 4.006, 12.396], [-12.123, 2.054, 12.47], [-2.65, 2.35, 12.532], [-4.977, 6.063, 12.606], [-6.082, 0.142, 12.646], [-5.848, 3.67, 12.653], [-2.412, 5.758, 12.897], [-9.602, 1.635, 13.102], [-4.731, 1.808, 14.005], [-1.163, 3.86, 13.999], [-9.709, 5.855, 14.077], [-8.368, 3.857, 14.916], [-12.02, 1.854, 14.981], [-4.911, 5.939, 15.089], [-11.793, 5.236, 15.563], [-3.217, 3.201, 15.586], [-6.732, 1.164, 15.616], [-2.294, 5.639, 15.696], [-5.856, 3.581, 15.82], [-9.391, 1.565, 15.768], [-4.256, 4.95, 17.381], [-7.839, 2.914, 17.393], [-11.372, 0.861, 17.356], [-1.889, 1.3, 17.483], [-6.959, 5.374, 17.513], [-10.49, 3.341, 17.485], [-1.671, 4.649, 18.093], [-5.246, 2.605, 18.138], [-8.79, 0.557, 18.125], [-12.528, 2.703, 19.047], [-3.934, 0.67, 19.068], [-9.022, 4.739, 19.08], [-4.138, 4.85, 19.971], [-7.736, 2.793, 20.031], [-11.231, 0.757, 20.003], [-2.412, 2.071, 20.627], [-7.529, 6.16, 20.629], [-11.062, 4.097, 20.673], [-1.544, 4.527, 20.717], [-5.144, 2.502, 20.714], [-8.667, 0.451, 20.751], [-3.521, 3.845, 22.291], [-7.118, 1.814, 22.438], [-12.156, 5.862, 22.392]]}, "structure_relaxed_in_r2scan": {"lattice_angstrom": [[-1.519, 6.128, 0.0], [-12.153, 0.0, 0.0], [2.78, -2.105, 38.117]], "species": ["Sn", "Sn", "Sn", "Sn", "Sn", "Sn", "Ni", "Ni", "Ni", "Sn", "Sn", "Sn", "Sn", "Ni", "Sn", "Sn", "Ni", "O", "O", "O", "O", "Ga", "Ga", "Ga", "Ga", "O", "O", "O", "O", "Ga", "Ga", "Ga", "Ga", "O", "O", "O", "O", "O", "O", "O", "O", "Ga", "Ga", "Ga", "Ga", "O", "O", "O", "O", "Ga", "Ga", "Ga", "Ga", "O", "O", "O", "O", "O", "O", "O", "O", "Ga", "Ga", "Ga", "Ga", "O", "O", "O", "O", "Ga", "Ga", "Ga", "Ga", "O", "O", "O", "O", "O", "O", "O", "O", "Ga", "Ga", "Ga", "Ga", "O", "O", "O", "O", "Ga", "Ga", "Ga", "Ga", "O", "O", "O", "O", "O", "O", "O", "O", "Ga", "Ga", "Ga", "Ga", "O", "O", "O", "O", "Ga", "Ga", "Ga", "Ga", "O", "O", "O", "O", "O", "O", "O", "O", "Ga", "Ga", "Ga", "Ga", "O", "O", "O", "O", "Ga", "Ga", "Ga", "Ga", "O", "O", "O", "O", "O", "O", "O", "O", "Ga", "Ga", "Ga", "Ga", "O", "O", "O", "O", "Ga", "Ga", "Ga", "Ga", "O", "O", "O", "O", "O", "O", "O", "O", "Ga", "Ga", "Ga", "Ga", "O", "O", "O", "O", "Ga", "Ga", "Ga", "Ga", "O", "O", "O", "O", "Sn", "Ni", "Ni", "Sn", "Ni", "Sn", "Sn", "Sn", "Sn", "Ni", "Ni", "Ni", "Sn", "Sn", "Sn", "Sn", "Sn", "Sn", "Ni", "Ni", "Ni", "Ni", "Ni", "Ni", "Sn", "Sn", "Sn", "Sn", "Sn", "Sn", "Ni", "Ni", "Ni", "Sn", "Sn", "Sn", "Sn", "Sn", "Sn", "Ni", "Ni", "Ni", "Ni", "Ni", "Ni"], "cartesian_positions_angstrom": [[-7.363, 0.228, -15.65], [-3.839, 2.246, -15.604], [-12.502, 4.278, -15.528], [-7.246, 3.583, -15.114], [-10.785, 1.611, -14.924], [-3.808, 5.664, -14.738], [-10.902, 5.758, -14.111], [-5.881, 1.594, -14.066], [-2.394, 3.642, -13.962], [-1.098, 1.692, -13.06], [-9.775, 3.861, -12.881], [-4.637, 3.261, -12.718], [-6.473, 5.819, -12.711], [-7.244, 3.42, -12.633], [-7.923, 1.009, -12.57], [-12.755, 5.579, -12.481], [-2.831, 4.763, -11.799], [-4.563, 0.15, -10.711], [-7.627, 0.173, -10.702], [-1.512, 0.055, -10.604], [-10.676, 0.151, -10.636], [-7.56, 3.37, -10.276], [-1.586, 3.458, -10.188], [-10.614, 3.367, -10.248], [-4.495, 3.328, -10.051], [-12.198, 2.425, -10.017], [-9.11, 2.37, -9.838], [-2.984, 2.307, -9.767], [-6.05, 2.36, -9.776], [-3.044, 0.412, -9.528], [-6.077, 0.449, -9.515], [-12.184, 0.505, -9.456], [-9.127, 0.466, -9.483], [-7.603, 4.681, -8.874], [-10.638, 4.68, -8.868], [-4.563, 4.679, -8.776], [-1.512, 4.691, -8.761], [-4.559, 0.604, -8.107], [-10.638, 0.641, -8.105], [-7.602, 0.603, -8.105], [-1.501, 0.63, -8.07], [-9.112, 4.833, -7.454], [-12.156, 4.847, -7.434], [-6.083, 4.844, -7.417], [-3.03, 4.873, -7.385], [-12.151, 2.937, -7.12], [-9.108, 2.939, -7.087], [-3.052, 2.958, -7.058], [-6.074, 2.94, -7.065], [-7.592, 1.943, -6.804], [-4.557, 1.937, -6.797], [-1.527, 1.974, -6.791], [-10.631, 1.965, -6.791], [-1.504, 5.221, -6.242], [-10.634, 5.188, -6.275], [-7.602, 5.198, -6.269], [-4.563, 5.229, -6.248], [-10.633, 1.495, -5.021], [-7.597, 1.486, -5.023], [-4.559, 1.483, -5.018], [-1.517, 1.5, -5.019], [-1.519, 4.751, -4.484], [-10.634, 4.751, -4.484], [-7.596, 4.751, -4.484], [-4.557, 4.751, -4.484], [-12.153, 3.757, -4.196], [-9.115, 3.757, -4.196], [-6.076, 3.757, -4.196], [-3.038, 3.757, -4.196], [-12.153, 1.848, -3.866], [-9.115, 1.848, -3.866], [-6.076, 1.848, -3.866], [-3.038, 1.848, -3.866], [-1.519, 6.085, -3.178], [-10.634, 6.085, -3.178], [-7.596, 6.085, -3.178], [-4.557, 6.085, -3.178], [-10.634, 2.013, -2.462], [-7.596, 2.013, -2.462], [-4.557, 2.013, -2.462], [-1.519, 2.013, -2.462], [-10.634, 0.123, -1.775], [-7.596, 0.123, -1.775], [-4.557, 0.123, -1.775], [-1.519, 0.123, -1.775], [-12.153, 4.341, -1.445], [-9.115, 4.341, -1.445], [-6.076, 4.341, -1.445], [-3.038, 4.341, -1.445], [-10.634, 3.348, -1.156], [-7.596, 3.348, -1.156], [-4.557, 3.348, -1.156], [-1.519, 3.348, -1.156], [-12.153, 0.476, -0.616], [-9.115, 0.476, -0.616], [-6.076, 0.476, -0.616], [-3.038, 0.476, -0.616], [-10.634, 2.88, 0.616], [-7.596, 2.88, 0.616], [-4.557, 2.88, 0.616], [-1.519, 2.88, 0.616], [-12.153, 0.008, 1.156], [-9.115, 0.008, 1.156], [-6.076, 0.008, 1.156], [-3.038, 0.008, 1.156], [-12.153, 5.143, 1.445], [-9.115, 5.143, 1.445], [-6.076, 5.143, 1.445], [-3.038, 5.143, 1.445], [-12.153, 3.233, 1.775], [-9.115, 3.233, 1.775], [-6.076, 3.233, 1.775], [-3.038, 3.233, 1.775], [-12.153, 1.343, 2.462], [-9.115, 1.343, 2.462], [-6.076, 1.343, 2.462], [-3.038, 1.343, 2.462], [-10.634, 3.399, 3.178], [-7.596, 3.399, 3.178], [-4.557, 3.399, 3.178], [-1.519, 3.399, 3.178], [-10.634, 1.509, 3.866], [-7.596, 1.509, 3.866], [-4.557, 1.509, 3.866], [-1.519, 1.509, 3.866], [-12.153, 5.727, 4.196], [-9.115, 5.727, 4.196], [-6.076, 5.727, 4.196], [-3.038, 5.727, 4.196], [-10.634, 4.734, 4.484], [-7.596, 4.734, 4.484], [-4.557, 4.734, 4.484], [-1.519, 4.734, 4.484], [-12.154, 1.865, 5.022], [-9.113, 1.856, 5.024], [-6.078, 1.867, 5.017], [-3.037, 1.866, 5.023], [-10.638, 4.254, 6.245], [-7.593, 4.258, 6.25], [-4.559, 4.271, 6.263], [-1.526, 4.289, 6.27], [-6.077, 1.4, 6.789], [-12.154, 1.391, 6.794], [-9.109, 1.385, 6.799], [-3.041, 1.401, 6.803], [-4.56, 0.399, 7.048], [-1.522, 0.403, 7.076], [-10.633, 0.4, 7.076], [-7.589, 0.394, 7.091], [-9.115, 4.604, 7.395], [-12.155, 4.62, 7.413], [-6.074, 4.624, 7.421], [-3.048, 4.639, 7.44], [-3.03, 2.754, 8.089], [-9.111, 2.725, 8.094], [-6.1, 2.726, 8.102], [-12.17, 2.729, 8.097], [-10.646, 4.757, 8.778], [-7.598, 4.793, 8.796], [-4.563, 4.783, 8.854], [-1.501, 4.8, 8.885], [-1.507, 2.888, 9.481], [-4.548, 2.897, 9.503], [-10.602, 2.885, 9.498], [-7.599, 2.892, 9.527], [-4.566, 0.991, 9.716], [-1.572, 0.97, 9.787], [-10.643, 0.998, 9.79], [-7.708, 0.966, 9.863], [-6.116, 0.044, 10.034], [-10.718, 6.037, 10.151], [-0.028, 0.058, 10.186], [-4.61, 6.082, 10.269], [-6.069, 3.15, 10.672], [-9.086, 3.286, 10.655], [-3.007, 3.201, 10.681], [-12.118, 3.069, 10.729], [-11.439, 4.611, 12.331], [-8.9, 4.0, 12.38], [-12.156, 2.073, 12.47], [-2.676, 2.373, 12.535], [-4.999, 6.072, 12.606], [-6.104, 0.144, 12.666], [-5.881, 3.662, 12.687], [-2.417, 5.759, 12.924], [-9.619, 1.652, 13.135], [-4.735, 1.806, 14.009], [-1.156, 3.852, 14.004], [-9.731, 5.848, 14.076], [-8.366, 3.853, 14.917], [-12.015, 1.855, 14.997], [-4.894, 5.931, 15.08], [-11.801, 5.229, 15.58], [-3.237, 3.193, 15.59], [-6.733, 1.153, 15.627], [-2.29, 5.616, 15.701], [-5.842, 3.569, 15.791], [-9.37, 1.537, 15.778], [-4.278, 4.979, 17.386], [-7.85, 2.944, 17.394], [-11.384, 0.902, 17.373], [-1.883, 1.312, 17.469], [-6.949, 5.386, 17.509], [-10.48, 3.363, 17.487], [-1.663, 4.651, 18.093], [-5.233, 2.609, 18.134], [-8.772, 0.556, 18.129], [-12.525, 2.696, 19.05], [-3.908, 0.671, 19.075], [-8.993, 4.744, 19.099], [-4.114, 4.85, 19.996], [-7.719, 2.78, 20.04], [-11.214, 0.76, 20.018], [-2.383, 2.064, 20.656], [-7.503, 6.15, 20.653], [-11.033, 4.079, 20.691], [-1.492, 4.512, 20.735], [-5.09, 2.477, 20.729], [-8.642, 0.425, 20.74], [-3.482, 3.845, 22.328], [-7.068, 1.816, 22.443], [-12.14, 5.876, 22.394]]}}, {"contact_face": "(001)", "contact_strains_percent": [4.5, -3.8], "area_angstrom2": 74.5, "formula": "Ga64Ni27O96Sn36", "electron_barrier_eV": 1.24, "hole_barrier_eV": 2.94, "interface_energy_J_per_m2": 1.45, "k_mesh": [4, 2, 1], "largest_force_eV_per_angstrom": 0.115, "relaxation_settled": true, "thickest_mixed_layer_angstrom": 0.0, "contact_atoms": 63, "contact_atoms_over_3.6_angstrom_from_the_semiconductors": 40, "structure_from_the_learned_potential": {"lattice_angstrom": [[-1.519, 6.128, 0.0], [-12.153, 0.0, 0.0], [5.755, -1.562, 38.028]], "species": ["Sn", "Sn", "Sn", "Sn", "Sn", "Sn", "Ni", "Ni", "Ni", "Sn", "Ni", "Ni", "Sn", "Sn", "Sn", "Sn", "Sn", "Ni", "O", "O", "O", "O", "Ga", "Ga", "Ga", "Ga", "O", "O", "O", "Ga", "O", "Ga", "Ga", "Ga", "O", "O", "O", "O", "O", "O", "O", "O", "Ga", "Ga", "Ga", "Ga", "O", "O", "O", "O", "Ga", "Ga", "Ga", "Ga", "O", "O", "O", "O", "O", "O", "O", "O", "Ga", "Ga", "Ga", "Ga", "O", "O", "O", "O", "Ga", "Ga", "Ga", "Ga", "O", "O", "O", "O", "O", "O", "O", "O", "Ga", "Ga", "Ga", "Ga", "O", "O", "O", "O", "Ga", "Ga", "Ga", "Ga", "O", "O", "O", "O", "O", "O", "O", "O", "Ga", "Ga", "Ga", "Ga", "O", "O", "O", "O", "Ga", "Ga", "Ga", "Ga", "O", "O", "O", "O", "O", "O", "O", "O", "Ga", "Ga", "Ga", "Ga", "O", "O", "O", "O", "Ga", "Ga", "Ga", "Ga", "O", "O", "O", "O", "O", "O", "O", "O", "Ga", "Ga", "Ga", "Ga", "O", "O", "O", "O", "Ga", "Ga", "Ga", "Ga", "O", "O", "O", "O", "O", "O", "O", "O", "Ga", "Ga", "Ga", "Ga", "O", "O", "O", "O", "Ga", "Ga", "Ga", "Ga", "O", "O", "O", "O", "Ni", "Sn", "Sn", "Sn", "Ni", "Sn", "Ni", "Sn", "Sn", "Ni", "Ni", "Ni", "Sn", "Sn", "Sn", "Sn", "Sn", "Sn", "Ni", "Ni", "Ni", "Ni", "Ni", "Ni", "Sn", "Sn", "Sn", "Sn", "Sn", "Sn", "Ni", "Ni", "Ni", "Sn", "Sn", "Sn", "Sn", "Sn", "Sn", "Ni", "Ni", "Ni", "Ni", "Ni", "Ni"], "cartesian_positions_angstrom": [[-8.193, 0.679, -15.553], [-4.1, 0.697, -15.516], [-12.245, 0.678, -15.484], [-1.77, 3.606, -15.026], [-9.863, 3.571, -15.023], [-5.755, 3.637, -14.854], [-6.085, 1.165, -14.006], [-10.098, 1.146, -13.898], [-2.061, 1.188, -13.848], [-7.916, 4.978, -12.944], [-1.805, 3.441, -12.576], [-10.032, 3.418, -12.545], [-11.953, 5.132, -12.513], [-3.59, 5.17, -12.429], [-7.981, 1.629, -12.428], [-12.049, 1.875, -12.417], [-4.126, 1.61, -12.39], [-5.95, 3.423, -12.235], [-7.636, 0.331, -10.78], [-4.516, 0.35, -10.742], [-10.656, 0.09, -10.698], [-1.576, 0.085, -10.648], [-1.574, 3.414, -10.256], [-10.539, 3.434, -10.246], [-7.476, 3.404, -10.18], [-4.667, 3.396, -10.117], [-12.128, 2.308, -10.079], [-9.044, 2.408, -9.827], [-3.086, 2.421, -9.809], [-6.082, 0.482, -9.532], [-6.094, 2.366, -9.5], [-9.122, 0.479, -9.492], [-12.171, 0.395, -9.485], [-3.054, 0.503, -9.442], [-7.602, 4.763, -8.914], [-10.63, 4.693, -8.875], [-1.511, 4.65, -8.839], [-4.587, 4.719, -8.805], [-10.641, 0.619, -8.132], [-1.498, 0.624, -8.109], [-7.629, 0.599, -8.095], [-4.547, 0.618, -8.072], [-12.154, 4.831, -7.43], [-9.124, 4.857, -7.418], [-3.042, 4.837, -7.405], [-6.068, 4.876, -7.379], [-12.148, 2.918, -7.188], [-9.109, 2.95, -7.12], [-3.042, 2.94, -7.089], [-6.084, 2.987, -6.982], [-7.593, 1.953, -6.797], [-10.625, 1.954, -6.806], [-1.517, 1.959, -6.793], [-4.571, 1.963, -6.778], [-1.512, 5.198, -6.276], [-10.652, 5.19, -6.276], [-7.61, 5.222, -6.272], [-4.537, 5.242, -6.251], [-10.636, 1.487, -5.04], [-7.604, 1.469, -5.028], [-4.556, 1.468, -5.018], [-1.512, 1.488, -5.032], [-1.519, 4.751, -4.484], [-10.634, 4.751, -4.484], [-7.596, 4.751, -4.484], [-4.557, 4.751, -4.484], [-12.153, 3.757, -4.196], [-9.115, 3.757, -4.196], [-6.076, 3.757, -4.196], [-3.038, 3.757, -4.196], [-12.153, 1.848, -3.866], [-9.115, 1.848, -3.866], [-6.076, 1.848, -3.866], [-3.038, 1.848, -3.866], [-1.519, 6.085, -3.178], [-10.634, 6.085, -3.178], [-7.596, 6.085, -3.178], [-4.557, 6.085, -3.178], [-10.634, 2.013, -2.462], [-7.596, 2.013, -2.462], [-4.557, 2.013, -2.462], [-1.519, 2.013, -2.462], [-10.634, 0.123, -1.775], [-7.596, 0.123, -1.775], [-4.557, 0.123, -1.775], [-1.519, 0.123, -1.775], [-12.153, 4.341, -1.445], [-9.115, 4.341, -1.445], [-6.076, 4.341, -1.445], [-3.038, 4.341, -1.445], [-10.634, 3.348, -1.156], [-7.596, 3.348, -1.156], [-4.557, 3.348, -1.156], [-1.519, 3.348, -1.156], [-12.153, 0.476, -0.616], [-9.115, 0.476, -0.616], [-6.076, 0.476, -0.616], [-3.038, 0.476, -0.616], [-10.634, 2.88, 0.616], [-7.596, 2.88, 0.616], [-4.557, 2.88, 0.616], [-1.519, 2.88, 0.616], [-12.153, 0.008, 1.156], [-9.115, 0.008, 1.156], [-6.076, 0.008, 1.156], [-3.038, 0.008, 1.156], [-12.153, 5.143, 1.445], [-9.115, 5.143, 1.445], [-6.076, 5.143, 1.445], [-3.038, 5.143, 1.445], [-12.153, 3.233, 1.775], [-9.115, 3.233, 1.775], [-6.076, 3.233, 1.775], [-3.038, 3.233, 1.775], [-12.153, 1.343, 2.462], [-9.115, 1.343, 2.462], [-6.076, 1.343, 2.462], [-3.038, 1.343, 2.462], [-10.634, 3.399, 3.178], [-7.596, 3.399, 3.178], [-4.557, 3.399, 3.178], [-1.519, 3.399, 3.178], [-10.634, 1.509, 3.866], [-7.596, 1.509, 3.866], [-4.557, 1.509, 3.866], [-1.519, 1.509, 3.866], [-12.153, 5.727, 4.196], [-9.115, 5.727, 4.196], [-6.076, 5.727, 4.196], [-3.038, 5.727, 4.196], [-10.634, 4.734, 4.484], [-7.596, 4.734, 4.484], [-4.557, 4.734, 4.484], [-1.519, 4.734, 4.484], [-12.155, 1.876, 5.028], [-9.114, 1.878, 5.029], [-6.077, 1.883, 5.031], [-3.035, 1.882, 5.032], [-10.634, 4.268, 6.265], [-7.61, 4.269, 6.276], [-4.547, 4.268, 6.272], [-1.513, 4.29, 6.268], [-12.161, 1.395, 6.784], [-9.101, 1.401, 6.789], [-3.05, 1.4, 6.796], [-6.064, 1.398, 6.799], [-4.555, 0.368, 7.026], [-10.631, 0.431, 7.112], [-7.586, 0.411, 7.111], [-1.529, 0.421, 7.137], [-12.15, 4.659, 7.399], [-6.081, 4.601, 7.405], [-3.034, 4.641, 7.411], [-9.115, 4.638, 7.419], [-12.163, 2.741, 8.087], [-6.088, 2.746, 8.095], [-3.02, 2.753, 8.099], [-9.108, 2.726, 8.114], [-10.618, 4.803, 8.801], [-1.547, 4.827, 8.835], [-4.548, 4.743, 8.891], [-7.597, 4.73, 8.934], [-10.652, 2.901, 9.424], [-1.511, 2.936, 9.451], [-4.548, 2.882, 9.51], [-7.619, 2.843, 9.538], [-4.553, 0.989, 9.561], [-7.523, 0.926, 9.842], [-10.637, 0.974, 9.873], [-1.572, 0.997, 9.913], [-4.651, 6.084, 10.17], [-10.586, 6.061, 10.18], [-7.482, 6.083, 10.218], [-1.549, 6.084, 10.23], [-12.144, 3.337, 10.61], [-6.076, 3.052, 10.742], [-9.24, 3.07, 10.752], [-2.958, 3.116, 10.776], [-4.317, 0.052, 12.298], [-10.078, 1.886, 12.315], [-2.259, 1.798, 12.34], [-12.038, 4.491, 12.392], [-9.993, 6.133, 12.484], [-6.126, 1.917, 12.478], [-0.173, 0.136, 12.55], [-3.761, 4.652, 12.814], [-7.96, 4.636, 12.94], [-12.177, 2.36, 13.797], [-8.095, 2.305, 13.968], [-4.088, 2.384, 13.98], [-5.862, 6.064, 14.899], [-9.956, 6.05, 14.983], [-1.797, 6.092, 15.015], [-10.104, 2.83, 15.48], [-1.936, 2.844, 15.487], [-6.018, 2.842, 15.569], [-12.02, 4.491, 15.736], [-3.906, 4.527, 15.684], [-7.961, 4.515, 15.704], [-9.978, 4.892, 17.327], [-1.873, 4.894, 17.341], [-5.908, 4.912, 17.314], [-10.385, 0.511, 17.432], [-2.271, 0.512, 17.416], [-6.332, 0.491, 17.414], [-12.07, 3.321, 18.086], [-3.948, 3.334, 18.058], [-8.029, 3.324, 18.057], [-12.324, 0.98, 19.03], [-4.216, 0.991, 19.004], [-8.277, 0.988, 19.0], [-10.042, 4.776, 19.941], [-1.94, 4.764, 19.959], [-6.001, 4.767, 19.925], [-10.216, 1.464, 20.608], [-2.099, 1.468, 20.62], [-6.177, 1.447, 20.596], [-12.141, 3.189, 20.706], [-4.039, 3.187, 20.668], [-8.084, 3.204, 20.672], [-10.106, 3.609, 22.273], [-1.981, 3.572, 22.311], [-6.045, 3.607, 22.277]]}, "structure_relaxed_in_r2scan": {"lattice_angstrom": [[-1.519, 6.128, 0.0], [-12.153, 0.0, 0.0], [5.698, -1.65, 38.045]], "species": ["Sn", "Sn", "Sn", "Sn", "Sn", "Sn", "Ni", "Ni", "Ni", "Sn", "Ni", "Ni", "Sn", "Sn", "Sn", "Sn", "Sn", "Ni", "O", "O", "O", "O", "Ga", "Ga", "Ga", "Ga", "O", "O", "O", "Ga", "O", "Ga", "Ga", "Ga", "O", "O", "O", "O", "O", "O", "O", "O", "Ga", "Ga", "Ga", "Ga", "O", "O", "O", "O", "Ga", "Ga", "Ga", "Ga", "O", "O", "O", "O", "O", "O", "O", "O", "Ga", "Ga", "Ga", "Ga", "O", "O", "O", "O", "Ga", "Ga", "Ga", "Ga", "O", "O", "O", "O", "O", "O", "O", "O", "Ga", "Ga", "Ga", "Ga", "O", "O", "O", "O", "Ga", "Ga", "Ga", "Ga", "O", "O", "O", "O", "O", "O", "O", "O", "Ga", "Ga", "Ga", "Ga", "O", "O", "O", "O", "Ga", "Ga", "Ga", "Ga", "O", "O", "O", "O", "O", "O", "O", "O", "Ga", "Ga", "Ga", "Ga", "O", "O", "O", "O", "Ga", "Ga", "Ga", "Ga", "O", "O", "O", "O", "O", "O", "O", "O", "Ga", "Ga", "Ga", "Ga", "O", "O", "O", "O", "Ga", "Ga", "Ga", "Ga", "O", "O", "O", "O", "O", "O", "O", "O", "Ga", "Ga", "Ga", "Ga", "O", "O", "O", "O", "Ga", "Ga", "Ga", "Ga", "O", "O", "O", "O", "Ni", "Sn", "Sn", "Sn", "Ni", "Sn", "Ni", "Sn", "Sn", "Ni", "Ni", "Ni", "Sn", "Sn", "Sn", "Sn", "Sn", "Sn", "Ni", "Ni", "Ni", "Ni", "Ni", "Ni", "Sn", "Sn", "Sn", "Sn", "Sn", "Sn", "Ni", "Ni", "Ni", "Sn", "Sn", "Sn", "Sn", "Sn", "Sn", "Ni", "Ni", "Ni", "Ni", "Ni", "Ni"], "cartesian_positions_angstrom": [[-8.162, 0.755, -15.604], [-4.107, 0.764, -15.567], [-12.253, 0.755, -15.508], [-1.765, 3.698, -15.006], [-9.818, 3.642, -15.009], [-5.731, 3.733, -14.837], [-6.073, 1.246, -14.024], [-10.069, 1.174, -13.903], [-2.073, 1.229, -13.843], [-7.862, 5.0, -13.042], [-1.791, 3.437, -12.568], [-10.012, 3.428, -12.543], [-11.934, 5.136, -12.534], [-3.601, 5.171, -12.471], [-7.963, 1.57, -12.422], [-12.031, 1.868, -12.45], [-4.151, 1.568, -12.383], [-5.93, 3.434, -12.254], [-7.639, 0.329, -10.733], [-4.526, 0.348, -10.708], [-10.655, 0.089, -10.69], [-1.581, 0.074, -10.646], [-1.557, 3.404, -10.247], [-10.562, 3.432, -10.239], [-7.465, 3.402, -10.198], [-4.676, 3.387, -10.131], [-12.126, 2.307, -10.026], [-9.054, 2.414, -9.852], [-3.08, 2.417, -9.824], [-6.086, 0.485, -9.525], [-6.096, 2.362, -9.476], [-9.131, 0.487, -9.489], [-12.176, 0.391, -9.499], [-3.05, 0.496, -9.447], [-7.599, 4.755, -8.894], [-10.634, 4.693, -8.849], [-1.514, 4.652, -8.817], [-4.586, 4.71, -8.791], [-10.643, 0.624, -8.121], [-1.502, 0.625, -8.101], [-7.638, 0.603, -8.074], [-4.54, 0.618, -8.056], [-12.155, 4.841, -7.434], [-9.125, 4.863, -7.428], [-3.042, 4.843, -7.416], [-6.07, 4.879, -7.391], [-12.151, 2.928, -7.149], [-9.112, 2.956, -7.104], [-3.042, 2.946, -7.073], [-6.084, 2.993, -6.957], [-7.593, 1.961, -6.8], [-10.628, 1.959, -6.81], [-1.519, 1.96, -6.797], [-4.571, 1.97, -6.783], [-1.514, 5.201, -6.263], [-10.651, 5.188, -6.264], [-7.61, 5.216, -6.263], [-4.538, 5.234, -6.244], [-10.635, 1.501, -5.032], [-7.603, 1.485, -5.02], [-4.555, 1.483, -5.012], [-1.514, 1.5, -5.023], [-1.519, 4.751, -4.484], [-10.634, 4.751, -4.484], [-7.596, 4.751, -4.484], [-4.557, 4.751, -4.484], [-12.153, 3.757, -4.196], [-9.115, 3.757, -4.196], [-6.076, 3.757, -4.196], [-3.038, 3.757, -4.196], [-12.153, 1.848, -3.866], [-9.115, 1.848, -3.866], [-6.076, 1.848, -3.866], [-3.038, 1.848, -3.866], [-1.519, 6.085, -3.178], [-10.634, 6.085, -3.178], [-7.596, 6.085, -3.178], [-4.557, 6.085, -3.178], [-10.634, 2.013, -2.462], [-7.596, 2.013, -2.462], [-4.557, 2.013, -2.462], [-1.519, 2.013, -2.462], [-10.634, 0.123, -1.775], [-7.596, 0.123, -1.775], [-4.557, 0.123, -1.775], [-1.519, 0.123, -1.775], [-12.153, 4.341, -1.445], [-9.115, 4.341, -1.445], [-6.076, 4.341, -1.445], [-3.038, 4.341, -1.445], [-10.634, 3.348, -1.156], [-7.596, 3.348, -1.156], [-4.557, 3.348, -1.156], [-1.519, 3.348, -1.156], [-12.153, 0.476, -0.616], [-9.115, 0.476, -0.616], [-6.076, 0.476, -0.616], [-3.038, 0.476, -0.616], [-10.634, 2.88, 0.616], [-7.596, 2.88, 0.616], [-4.557, 2.88, 0.616], [-1.519, 2.88, 0.616], [-12.153, 0.008, 1.156], [-9.115, 0.008, 1.156], [-6.076, 0.008, 1.156], [-3.038, 0.008, 1.156], [-12.153, 5.143, 1.445], [-9.115, 5.143, 1.445], [-6.076, 5.143, 1.445], [-3.038, 5.143, 1.445], [-12.153, 3.233, 1.775], [-9.115, 3.233, 1.775], [-6.076, 3.233, 1.775], [-3.038, 3.233, 1.775], [-12.153, 1.343, 2.462], [-9.115, 1.343, 2.462], [-6.076, 1.343, 2.462], [-3.038, 1.343, 2.462], [-10.634, 3.399, 3.178], [-7.596, 3.399, 3.178], [-4.557, 3.399, 3.178], [-1.519, 3.399, 3.178], [-10.634, 1.509, 3.866], [-7.596, 1.509, 3.866], [-4.557, 1.509, 3.866], [-1.519, 1.509, 3.866], [-12.153, 5.727, 4.196], [-9.115, 5.727, 4.196], [-6.076, 5.727, 4.196], [-3.038, 5.727, 4.196], [-10.634, 4.734, 4.484], [-7.596, 4.734, 4.484], [-4.557, 4.734, 4.484], [-1.519, 4.734, 4.484], [-12.155, 1.863, 5.019], [-9.114, 1.866, 5.018], [-6.078, 1.87, 5.021], [-3.035, 1.868, 5.021], [-10.631, 4.272, 6.255], [-7.606, 4.276, 6.266], [-4.547, 4.274, 6.264], [-1.508, 4.292, 6.255], [-12.158, 1.391, 6.788], [-9.099, 1.401, 6.791], [-3.049, 1.395, 6.799], [-6.063, 1.397, 6.802], [-4.556, 0.364, 6.997], [-10.627, 0.426, 7.082], [-7.585, 0.407, 7.084], [-1.526, 0.415, 7.107], [-12.147, 4.656, 7.408], [-6.079, 4.602, 7.421], [-3.029, 4.636, 7.418], [-9.109, 4.636, 7.428], [-12.154, 2.738, 8.079], [-6.089, 2.748, 8.078], [-3.005, 2.756, 8.074], [-9.105, 2.73, 8.097], [-10.612, 4.812, 8.785], [-1.531, 4.822, 8.808], [-4.541, 4.754, 8.879], [-7.59, 4.745, 8.914], [-10.647, 2.906, 9.43], [-1.495, 2.925, 9.452], [-4.526, 2.889, 9.509], [-7.613, 2.848, 9.534], [-4.537, 1.005, 9.524], [-7.517, 0.934, 9.836], [-10.639, 0.976, 9.848], [-1.551, 0.983, 9.894], [-4.654, 6.102, 10.192], [-10.584, 6.077, 10.182], [-7.46, 6.108, 10.223], [-1.535, 6.076, 10.226], [-12.134, 3.344, 10.607], [-6.063, 3.059, 10.708], [-9.22, 3.066, 10.714], [-2.944, 3.1, 10.726], [-4.36, 0.044, 12.32], [-10.015, 1.923, 12.342], [-2.29, 1.846, 12.351], [-12.036, 4.518, 12.405], [-9.967, 6.126, 12.482], [-6.09, 1.979, 12.471], [-0.187, 0.182, 12.564], [-3.834, 4.665, 12.957], [-7.952, 4.616, 13.049], [-12.171, 2.353, 13.778], [-8.057, 2.249, 13.991], [-4.093, 2.332, 14.018], [-5.871, 6.012, 14.914], [-9.936, 5.985, 14.976], [-1.813, 6.048, 15.021], [-10.07, 2.792, 15.512], [-1.943, 2.807, 15.518], [-6.004, 2.789, 15.652], [-12.025, 4.424, 15.677], [-3.911, 4.468, 15.724], [-7.955, 4.439, 15.759], [-9.997, 4.9, 17.325], [-1.847, 4.93, 17.35], [-5.902, 4.94, 17.348], [-10.388, 0.515, 17.434], [-2.293, 0.499, 17.442], [-6.353, 0.467, 17.439], [-12.07, 3.316, 18.084], [-3.95, 3.32, 18.088], [-8.077, 3.292, 18.098], [-12.328, 0.973, 19.028], [-4.239, 0.959, 19.036], [-8.303, 0.95, 19.018], [-10.057, 4.741, 19.953], [-1.931, 4.75, 19.96], [-6.032, 4.722, 19.955], [-10.234, 1.422, 20.627], [-2.106, 1.442, 20.63], [-6.208, 1.398, 20.61], [-12.158, 3.12, 20.72], [-4.108, 3.1, 20.691], [-8.115, 3.136, 20.716], [-10.145, 3.617, 22.319], [-2.014, 3.576, 22.283], [-6.082, 3.623, 22.353]]}}], "notes_on_the_results": {"notes": ["the valence edge is the highest level on the k-mesh, without spin–orbit coupling, so the gap and the hole barrier may be a little over this method's converged values"]}, "run_times": ["structure search with the learned potential PET-MAD, 5 runs (158 to 223 atoms): 634 to 1,637 s each on 16 vCPUs (AMD EPYC, Intel Xeon).", "r²SCAN relaxation, 3 runs (222 to 223 atoms): 494 to 693 s each on 16 vCPUs (AMD EPYC, Intel Xeon).", "r²SCAN single point (223 atoms): 1,227 s on 16 vCPUs (Intel Xeon).", "r²SCAN single point, 2 runs (222 to 223 atoms): 232 to 284 s each on 16 vCPUs (Intel Xeon)."]}